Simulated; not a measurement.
{"formula": "MnS2", "space_group": "Pa-3", "property": "relaxed structure and ground state", "method": {"name": "BLYP", "program": "dft", "in_general": "The crystal is relaxed with density functional theory in a plane-wave PAW code, using BLYP, a GGA functional, with spin. DFT starts from a learned potential's guess (PET-MAD or PET-OMat) where that lies near the starting structure, and from the starting structure too where the guess goes far. A few collinear magnetic orders are tried wherever a moment survives, and the relaxation keeps the starting symmetry unless such an order lowers it. All this is at 0 K, for perfectly ordered crystals, without zero-point energy, spin–orbit coupling, a Hubbard U or long-range dispersion forces."}, "structure": {"cell": {"a": 6.16}, "sites": [["Mn", "4a", 0, 0, 0], ["S", "8c", 0.3997, 0.3997, 0.3997]], "relaxed_in": "BLYP", "starting_structure": "a measured one from the Crystallography Open Database", "before_relaxation": {"space_group": "Pa-3", "cell": {"a": 6.097}, "sites": [["Mn", "4a", 0, 0, 0], ["S", "8c", 0.4012, 0.4012, 0.4012]]}}, "values": {"volume_Å3_per_atom": 19.48, "density_g_per_cm3": 3.38, "formation_energy_eV_per_atom": -0.358, "band_gap_eV": 0.49, "least_direct_gap_eV": 0.65, "magnetic_order": "antiferromagnetic", "net_spin_moment_μB_per_formula_unit": 0.0, "largest_atomic_spin_moment_μB": 4.09}, "measured": ["The calculation began from the structure of COD 9008044 (Zeitschrift fur Kristallographie 89 182 1934)."], "notes_on_the_results": {"notes": ["Relaxed MnS₂: space group Pa-3, 12 atoms in the primitive cell, 19.48 Å³ per atom, 3.38 g/cm³", "Neighbours: Mn has 6 S at 2.61 Å [MnS₆ octahedron, angles 87 to 93°]. S has 1 S at 2.14 Å and 3 Mn at 2.61 Å.", "Formation energy: −0.358 eV per atom, from α-Mn (space group I-43m, taken as ferrimagnetic, unlike the real metal) and orthorhombic S₈ (space group Fddd).", "Magnetism: antiferromagnetic, with no net moment. Spins are opposed in 2/3 of the Mn–Mn pairs at 4.36 Å and in 1/3 at 6.16 Å. The moments within atomic spheres, whose radii are about 0.4 of each atom's shortest bond and so grow with it, are Mn ±4.09 μB.", "This is the lowest state found from seven collinear starts. On the structure relaxed from parallel spins, rougher runs with fewer k-points give the states these energies in meV per Mn, by the share of Mn–Mn pairs that are opposed: this order (2/3 at 4.42 Å and 1/3 at 6.25 Å), −159; 2/3 at 4.42 Å and none at 6.25 Å, −152; half at 4.42 Å and all at 6.25 Å, −138; half at 4.42 Å and 2/3 at 6.25 Å, −134; parallel, 0. With each relaxed and with the full k-points, this state lies 178 meV per Mn below parallel spins. The list leaves out further states, from −113 up. In the list, the states at −152 and 0 are metals.", "This order shifts atoms by up to 0.03 Å, which is averaged out in the structure above. Before that averaging, Mn has 6 S at 2.57 to 2.65 Å.", "Band gap (BLYP): 0.49 eV, indirect. The least direct gap is 0.65 eV. That is in the zone of the magnetic cell, which is twice as large as the crystal's primitive cell and folds its bands."]}, "run_times": {"this_calculation": ["The learned potential PET-OMat, first guess at the structure, which DFT may not use (12 atoms): 10 s on 4 vCPUs (Intel Xeon).", "BLYP single point, 9 runs (spin-polarised): from 7 s (12 atoms, 54 k-points) to 67 s (24 atoms, 64 k-points, light settings) on 4 vCPUs, summing to 4.5 min.", "BLYP single point, 4 runs (spin-polarised): from 9 s (24 atoms, 4×4×4 k-mesh, light settings) to 50 s (24 atoms, 216 k-points) on 16 vCPUs, summing to 96 s.", "BLYP relaxation, 3 runs (spin-polarised, 6 steps): from 11 s (12 atoms, 250 k-points) to 45 s (24 atoms, 48 k-points) on 16 vCPUs (AMD EPYC), summing to 1.7 min.", "BLYP single point with band energies, 3 runs (24 atoms, 216 k-points, spin-polarised): from 38 s (bands at 17 k-points) to 82 s (bands at 71 k-points) on 16 vCPUs (AMD EPYC), summing to 2.9 min.", "Together these used 2.0 vCPU-hours."]}}